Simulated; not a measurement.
{"series": "Crystals in Pm-3m with 1 Al and 1 X in the primitive cell: Hall coefficients", "what_changes": "the element X, and at times its site or the structure's type", "about": "These values are gathered from the members' own records, and the series may have further members that aren't given here. A pair of members is compared in the methods that have both. The methods disagree on it if two put it in opposite orders, each by more than any stated margin, and it's otherwise too close to tell if one is within that margin. Signs are counted likewise. A percentage is null where the mean size is within the margin. Agreement between methods doesn't show that they're right.", "quantities": [{"quantity": "the mean weak-field Hall coefficient at 295 K, for equal mean free paths, in 1e-10 m³/C", "methods_and_checks": ["Plane-wave PAW DFT, on perfect crystals at zero pressure, some of which may really be disordered, or stable only at another pressure or temperature. The main method is r²SCAN. Every method takes the main one's 0 K lattice. The transport is semiclassical, and the scattering isn't calculated: all states are assumed to have equal paths. The mean is a third of the Hall tensor's trace, and is negative for electrons. Our Hall coefficients missed their lab check, which was fixed beforehand for equal paths. In 15 nonmagnetic compounds at room temperature, two of them silicides and none an aluminide, the main method's differed from the measured ones by a median 59%, with one sign wrong, and 5 of 14 elements' signs were wrong too. For equal times the compounds' differed by 57%, with no sign wrong. With the phonons' own scattering they differed by 39%, with no sign wrong, in the 14 that gave a value. Most of the measurements are of films or were read off figures, and three doubtful ones were left out. Other studies of three of our worst misses, which we looked for only afterwards, differ from those used by up to tenfold and lie nearer to ours, so these figures may overstate our errors up to twofold."], "members": [{"member": "ScAl (Pm-3m)", "note": "In r²SCAN its bands' parts of the mean Hall coefficient for equal paths nearly cancel, so unequal scattering could change even its sign.", "r²SCAN": -0.689, "PBEsol": -0.888, "LAK": -0.594, "HSE06": -0.778}, {"member": "CoAl (Pm-3m)"}, {"member": "NiAl (Pm-3m)", "r²SCAN": 0.6, "PBEsol": 0.58, "LAK": 0.625, "HSE06": 0.578}, {"member": "YAl (Pm-3m)", "r²SCAN": -4.34, "PBEsol": -4.64, "LAK": -2.89, "HSE06": -4.35, "r²SCAN with spin–orbit coupling": -4.34}, {"member": "RuAl (Pm-3m)", "note": "In HSE06 the program warned of a possible lower state, with a gap or unpaired spins, though true metals can get that warning too. None was searched for.", "r²SCAN": 1.4, "PBEsol": 1.39, "LAK": 1.42, "HSE06": 1.58, "r²SCAN with spin–orbit coupling": 1.4}, {"member": "RhAl (Pm-3m)", "note": "The mean Hall coefficient's sign depends on the scattering: r²SCAN's for equal paths is the opposite of that for equal times and the phonons' own scattering in r²SCAN, PBEsol and RPBE, and so may be wrong.", "r²SCAN": -2.04, "PBEsol": -1.99, "LAK": -2.16, "HSE06": -2.28, "r²SCAN with spin–orbit coupling": -2.03}, {"member": "PdAl (Pm-3m)", "r²SCAN": 0.66, "PBEsol": 0.645, "LAK": 0.672, "HSE06": 0.655, "r²SCAN with spin–orbit coupling": 0.649}, {"member": "OsAl (Pm-3m)", "note": "In HSE06 the program warned of a possible lower state, with a gap or unpaired spins, though true metals can get that warning too. None was searched for.", "r²SCAN": 1.32, "PBEsol": 1.3, "LAK": 1.34, "HSE06": 1.36, "r²SCAN with spin–orbit coupling": 1.37}, {"member": "IrAl (Pm-3m)", "note": "The mean Hall coefficient's sign depends on the scattering: r²SCAN's for equal paths is the opposite of that for equal times and the phonons' own scattering in r²SCAN, PBEsol and RPBE, and so may be wrong.", "r²SCAN": -3.69, "PBEsol": -3.25, "LAK": -4.67, "HSE06": -4.96, "r²SCAN with spin–orbit coupling": -3.16}]}, {"quantity": "the mean weak-field Hall coefficient at 295 K, for equal relaxation times, in 1e-10 m³/C", "methods_and_checks": ["Plane-wave PAW DFT, on perfect crystals at zero pressure, some of which may really be disordered, or stable only at another pressure or temperature. The main method is r²SCAN. Every method takes the main one's 0 K lattice. The transport is semiclassical, and the scattering isn't calculated: all states are assumed to have equal times. The mean is a third of the Hall tensor's trace, and is negative for electrons. Our Hall coefficients missed their lab check, which was fixed beforehand for equal paths. In 15 nonmagnetic compounds at room temperature, two of them silicides and none an aluminide, the main method's differed from the measured ones by a median 59%, with one sign wrong, and 5 of 14 elements' signs were wrong too. For equal times the compounds' differed by 57%, with no sign wrong. With the phonons' own scattering they differed by 39%, with no sign wrong, in the 14 that gave a value. Most of the measurements are of films or were read off figures, and three doubtful ones were left out. Other studies of three of our worst misses, which we looked for only afterwards, differ from those used by up to tenfold and lie nearer to ours, so these figures may overstate our errors up to twofold."], "members": [{"member": "ScAl (Pm-3m)", "note": "In r²SCAN its bands' parts of the mean Hall coefficient for equal paths nearly cancel, so unequal scattering could change even its sign.", "r²SCAN": -1.96, "PBEsol": -3.35, "LAK": -0.927, "HSE06": -1.44}, {"member": "CoAl (Pm-3m)"}, {"member": "NiAl (Pm-3m)", "r²SCAN": 0.414, "PBEsol": 0.397, "LAK": 0.425, "HSE06": 0.406}, {"member": "YAl (Pm-3m)", "r²SCAN": -7.17, "PBEsol": -8.46, "LAK": -6.11, "HSE06": -5.79, "r²SCAN with spin–orbit coupling": -7.17}, {"member": "RuAl (Pm-3m)", "note": "In HSE06 the program warned of a possible lower state, with a gap or unpaired spins, though true metals can get that warning too. None was searched for.", "r²SCAN": 1.17, "PBEsol": 1.19, "LAK": 1.15, "HSE06": 1.17, "r²SCAN with spin–orbit coupling": 1.26}, {"member": "RhAl (Pm-3m)", "note": "The mean Hall coefficient's sign depends on the scattering: r²SCAN's for equal paths is the opposite of that for equal times and the phonons' own scattering in r²SCAN, PBEsol and RPBE, and so may be wrong.", "r²SCAN": 1.13, "PBEsol": 1.07, "LAK": 1.23, "HSE06": 0.923, "r²SCAN with spin–orbit coupling": 1.18}, {"member": "PdAl (Pm-3m)", "r²SCAN": 0.46, "PBEsol": 0.443, "LAK": 0.475, "HSE06": 0.448, "r²SCAN with spin–orbit coupling": 0.459}, {"member": "OsAl (Pm-3m)", "note": "In HSE06 the program warned of a possible lower state, with a gap or unpaired spins, though true metals can get that warning too. None was searched for.", "r²SCAN": 1.53, "PBEsol": 1.49, "LAK": 1.57, "HSE06": 1.53, "r²SCAN with spin–orbit coupling": 1.46}, {"member": "IrAl (Pm-3m)", "note": "The mean Hall coefficient's sign depends on the scattering: r²SCAN's for equal paths is the opposite of that for equal times and the phonons' own scattering in r²SCAN, PBEsol and RPBE, and so may be wrong.", "r²SCAN": 0.379, "PBEsol": 0.346, "LAK": 0.258, "HSE06": -0.042, "r²SCAN with spin–orbit coupling": 3.23}]}, {"quantity": "the mean weak-field Hall coefficient at 295 K, for the phonons' own scattering, in 1e-10 m³/C", "methods_and_checks": ["Plane-wave PAW DFT, on perfect crystals at zero pressure, some of which may really be disordered, or stable only at another pressure or temperature. The main method is r²SCAN. The linearised Boltzmann equation was solved at 295 K, at each functional's own 0 K lattice and without spin–orbit coupling, with harmonic phonons and their couplings from density-functional perturbation theory. It leaves out thermal expansion, anharmonicity, defects and all other scattering. The mean is a third of the Hall tensor's trace, and is negative for electrons. Our Hall coefficients missed their lab check, which was fixed beforehand for equal paths. In 15 nonmagnetic compounds at room temperature, two of them silicides and none an aluminide, the main method's differed from the measured ones by a median 59%, with one sign wrong, and 5 of 14 elements' signs were wrong too. For equal times the compounds' differed by 57%, with no sign wrong. With the phonons' own scattering they differed by 39%, with no sign wrong, in the 14 that gave a value. Most of the measurements are of films or were read off figures, and three doubtful ones were left out. Other studies of three of our worst misses, which we looked for only afterwards, differ from those used by up to tenfold and lie nearer to ours, so these figures may overstate our errors up to twofold."], "members": [{"member": "ScAl (Pm-3m)", "note": "In r²SCAN the program puts the Hall tensor's numerical error at over 5%.", "r²SCAN": -0.154, "PBEsol": -0.448, "RPBE": -0.792}, {"member": "CoAl (Pm-3m)"}, {"member": "NiAl (Pm-3m)", "r²SCAN": 0.359, "PBEsol": 0.374, "RPBE": 0.341}, {"member": "YAl (Pm-3m)", "note": "In r²SCAN, PBEsol and RPBE the program warned that its phonons hadn't converged with their meshes.", "r²SCAN": -3.72, "PBEsol": -4.47, "RPBE": -4.86}, {"member": "RuAl (Pm-3m)", "note": "In HSE06 the program warned of a possible lower state, with a gap or unpaired spins, though true metals can get that warning too. None was searched for.", "r²SCAN": 1.34, "PBEsol": 1.33, "RPBE": 1.4}, {"member": "RhAl (Pm-3m)", "r²SCAN": 2.39, "PBEsol": 2.15, "RPBE": 2.28}, {"member": "PdAl (Pm-3m)", "note": "In PBEsol the program puts the Hall tensor's numerical error at over 5%.", "r²SCAN": 0.241, "PBEsol": 0.211, "RPBE": 0.27}, {"member": "OsAl (Pm-3m)", "note": "In HSE06 the program warned of a possible lower state, with a gap or unpaired spins, though true metals can get that warning too. None was searched for.", "r²SCAN": 1.22, "PBEsol": 1.18, "RPBE": 1.25}, {"member": "IrAl (Pm-3m)", "r²SCAN": 2.7, "PBEsol": 1.95, "RPBE": 2.25}]}, {"quantity": "the transverse magnetoresistance at 295 K, in 10 T and for a path of 10 nm, in %", "methods_and_checks": ["Plane-wave PAW DFT, on perfect crystals at zero pressure, some of which may really be disordered, or stable only at another pressure or temperature. The main method is r²SCAN. Every method takes the main one's 0 K lattice. The transport is semiclassical, and the scattering isn't calculated: all states are assumed to have equal paths. It's a mean over three axes at right angles, and has no lab check."], "members": [{"member": "ScAl (Pm-3m)", "r²SCAN": 0.29, "PBEsol": 0.3, "LAK": 0.29, "HSE06": 0.29}, {"member": "CoAl (Pm-3m)"}, {"member": "NiAl (Pm-3m)", "r²SCAN": 0.45, "PBEsol": 0.45, "LAK": 0.5, "HSE06": 0.45}, {"member": "YAl (Pm-3m)", "r²SCAN": 0.66, "PBEsol": 0.66, "LAK": 0.54, "HSE06": 0.66, "r²SCAN with spin–orbit coupling": 0.66}, {"member": "RuAl (Pm-3m)", "note": "In HSE06 the program warned of a possible lower state, with a gap or unpaired spins, though true metals can get that warning too. None was searched for.", "r²SCAN": 0.44, "PBEsol": 0.4, "LAK": 0.51, "HSE06": 0.59, "r²SCAN with spin–orbit coupling": 0.31}, {"member": "RhAl (Pm-3m)", "r²SCAN": 0.73, "PBEsol": 0.75, "LAK": 0.67, "HSE06": 0.68, "r²SCAN with spin–orbit coupling": 0.69}, {"member": "PdAl (Pm-3m)", "r²SCAN": 0.61, "PBEsol": 0.65, "LAK": 0.67, "HSE06": 0.65, "r²SCAN with spin–orbit coupling": 0.5}, {"member": "OsAl (Pm-3m)", "note": "In HSE06 the program warned of a possible lower state, with a gap or unpaired spins, though true metals can get that warning too. None was searched for.", "r²SCAN": 0.49, "PBEsol": 0.57, "LAK": 0.41, "HSE06": 0.44, "r²SCAN with spin–orbit coupling": 0.22}, {"member": "IrAl (Pm-3m)", "r²SCAN": 1.3, "PBEsol": 1.3, "LAK": 1.5, "HSE06": 1.4, "r²SCAN with spin–orbit coupling": 1.2}]}]}